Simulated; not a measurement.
{"formula": "Ag2Au4In", "space_group": "I4/mmm", "property": "plasma frequency and Fermi velocity", "method": {"name": "r²SCAN", "program": "The DFT code and BoltzTraP2 26.3.1", "known_error": "In our tests on 28 metals, its plasma frequencies missed the measured ones by 13% in the median and were mostly too high, most of all in the magnets Fe and FeSn, at 1.7 and 2.6 times the measured."}, "notes": ["BoltzTraP2 interpolated the bands from 3180 irreducible k-points. The sums over the Fermi surface are at 300 K, without spin–orbit coupling. The plasma frequency is Drude's, unscreened. All electrons are taken to have one mean free path λ, which isn't calculated. Correlations that make electrons heavier are left out."], "values": {"plasma_frequency_eV": 7.15, "rms_fermi_velocity_1e5_m_per_s": 11.4, "resistivity_times_mean_free_path_1e-16_ohm_m2": 11.9, "lowest_plasma_frequency_eV": 7.04, "highest_plasma_frequency_eV": 7.2, "resistivity_times_mean_free_path_along_best_axis_1e-16_ohm_m2": 11.8, "resistivity_times_mean_free_path_along_worst_axis_1e-16_ohm_m2": 11.9}, "structure": {"cell": {"a": 6.9, "c": 5.635}, "sites": [["Ag", "4d", 0, 0.5, 0.25], ["Au", "8h", 0.2929, 0.2929, 0], ["In", "2a", 0, 0, 0]], "relaxed_in": "r²SCAN", "starting_structure": "a calculated one from the Alexandria database"}, "ground_state": {"method": "r²SCAN", "program": "dft", "energy_above_hull_meV_per_atom": 83, "magnetic_order": "none"}, "notes_on_the_results": {"notes": ["The plasma frequency is 7.20 eV in the ab plane and 7.04 along c, with a root mean square of 7.15. On their own k-mesh, these sums have 0.29 states per eV and atom at the Fermi level.", "The resistivity times λ is 11.9 × 10⁻¹⁶ Ω m² in the ab plane and 11.8 along c, with a harmonic mean of 11.9.", "The remaining notes are on the crystal's structure and ground state.", "The crystal's relaxation began in space group C2/m with 7 atoms in the primitive cell, and ended within 0.03 Å of the higher symmetry of space group I4/mmm."]}, "run_times": {"this_property": ["r²SCAN single point with band energies, 9 runs (7 atoms, 7×7×7 k-mesh): from 12 s (bands at 150 k-points) to 23 s (bands at 1,060 k-points) on 16 vCPUs (AMD EPYC), summing to 2.3 min.", "BoltzTraP2, band interpolation and Boltzmann transport, 3 runs (7 atoms, 5 bands): from 14 s (438 irreducible k-points) to 16 s (1,098 irreducible k-points) on 4 vCPUs (Intel Xeon), summing to 45 s.", "BoltzTraP2, band interpolation and Boltzmann transport (7 atoms, 5 bands, 3,180 irreducible k-points): 30 s on 32 vCPUs (Intel Xeon).", "Together these used 55 vCPU-minutes."]}}